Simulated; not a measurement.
{"formula": "LaYAs", "space_group": "I4/mmm", "property": "optical response and colour of a metal", "method": {"name": "r²SCAN+rVV10", "program": "dft", "known_error": "In our tests on 21 metals, its reflectance near 633 nm missed the measured one by 4 percentage points in the median, but by 19 to 28 in copper, TiN and AuAl₂, and in an earlier test by 38 in VN."}, "notes": ["The spectrum is that of independent particles, without local fields or spin–orbit coupling. The free electrons' damping isn't calculated, but taken as 0.1 eV. The transitions between bands are smeared by 0.1 eV, and their lifetimes, which would smooth peaks and dips, are left out.", "A reflectance is a flat surface's at normal incidence, and the colour is that of its mirror reflection in daylight. They and ε are means over polarisations. The film is free-standing and has that mean ε, and the sunlight is AM1.5G. The sphere is far smaller than the wavelength, and a value for a range is a mean over photon energy.", "These are the figures of the magnetic order that is given, and can change much with that order. The plasma energy and colour can be far off if the moments are false. r²SCAN+rVV10 misplaces the f levels of La, so the transitions from or to them are unreliable.", "The lowest plasmon is taken as the first energy at which ε₁ rises through zero with an ε₂ under 2, or under 5 if that zero is sharp. The strongest peak of energy loss can lie far higher. Over 8 eV ε₁ often grazes zero, so the plasmon can be many eV wide, and another zero could have counted. Its energy hasn't been tested against measurement."], "caution": "The crystal's structure or ground state is in some doubt; see the notes after the results.", "structure": {"cell": {"a": 4.267, "c": 16.905}, "sites": [["La", "4c", 0, 0.5, 0], ["Y", "4e", 0, 0, 0.182], ["As", "4e", 0, 0, 0.3544]], "relaxed_in": "r²SCAN+rVV10", "starting_structure": "a calculated one from the Alexandria database"}, "values": {"unscreened_plasma_energy_of_free_electrons_eV": 3.91, "least_unscreened_plasma_energy_over_polarisations_eV": 1.97, "polarisation_of_plasmon_and_onset": "across c", "lowest_plasmon_eV": 12.84, "interband_onset_eV": null, "reflectance_percent": {"450 nm": 38, "550 nm": 45, "633 nm": 51, "650 nm": 51}, "permittivity_at_633_nm": {"ε1": -0.03, "ε2": 10}, "interband_ε2": {"0.5 eV": 54, "0.75 eV": 26, "1 eV": 27, "1.25 eV": 20, "1.5 eV": 13, "2 eV": 10, "3 eV": 10, "5 eV": 11}, "plasmonic_quality_−ε1/ε2_at_633_nm": 0.0, "colour_CIELAB": {"L*": 74, "a*": 2, "b*": 9, "C*": 9}, "sunlight_absorbed_by_an_opaque_piece_percent": 46, "daylight_through_a_10_nm_film_percent": 41, "width_of_hyperbolic_range_eV": 0.0, "absorption_of_a_small_sphere_in_water_um2_per_um3": {"400 to 700 nm": 21, "700 to 1350 nm": 6.1}, "mean_interband_ε2_from_800_to_2500_nm": 25}, "ground_state": {"method": "r²SCAN+rVV10", "program": "dft", "energy_above_hull_meV_per_atom": 92, "magnetic_order": "ferromagnetic", "kind_of_order_is_decided_in_this_method": false}, "notes_on_the_results": {"notes": ["The free electrons' plasma energy is 3.91 eV (4.6 across c and 2.0 along c). The plasmon is given for light polarised across c, where the crystal conducts best. That polarisation's ε₁ first rises through zero at 2.58 eV, but with an ε₂ of 7.2 that is too damped to count as a plasmon. The lowest zero that is sharp, or has little loss, is the plasmon at 12.84 eV.", "Up to 8 eV, the mean ε₂ of the transitions between bands has a local peak of 11 at 4.8 eV. For light polarised across c, the ε₂ of the transitions between bands is already over 1 at 0.3 eV, the lowest energy that is looked at, so no onset is given. A clear window, in which it stays under 1 just above the plasmon, is looked for only where the plasmon lies under 5 eV.", "At 633 nm, by axis, ε is −5.9 + 11i across c and 12 + 10i along c. Depending on the polarisation, it reflects 58% across c and 38% along c, a contrast of 19 points by the unrounded values.", "The absorption of a small sphere of it in water has no strong, clear peak between 0.5 and 5 eV, but rises to 45 μm² per μm³ by 5 eV. The sphere's plasmon needs ε₁ near −3.5 and a small ε₂.", "From 0.55 eV to 2.58 eV, ε₁ is negative for one polarisation and positive for another, and that is the widest of several such stretches. But to count as hyperbolic it has to be larger in size than ε₂ in both, and no such range is 0.05 eV wide. Within that stretch it comes nearest at 1.57 eV, where ε is −10 + 13i across c and 9.2 + 12i along c.", "The remaining notes are on the crystal's structure and ground state.", "The magnetic order is undecided, since a rougher run with opposed spins, which are slight within the atomic spheres, ended near or below parallel spins and wasn't followed up. DFT often gives a metal weak moments that the real one lacks, so this one's may not be real."]}, "run_times": {"this_property": ["r²SCAN+rVV10 single point with independent-particle optics (6 atoms, 512 k-points, 116 bands, k·p interpolation between the k-points, spin-polarised): 4.7 min on 4 vCPUs (Intel Xeon)."]}}